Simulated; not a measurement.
{"formula": "SrAgNpTe3", "space_group": "P2_1/m", "property": "Bader charges", "method": {"name": "r²SCAN+rVV10, with Bader's analysis of the density", "program": "our DFT code", "known_error": "In our tests on over 100 crystals, our DFT code's and VASP's mean charges of an element differed by 0.01 e in the median, and by about 0.3 e at most, in perchlorates, where our DFT code's match a calculation with all the electrons."}, "notes": ["Sites are numbered by element in the order of the structure's list, and are given only where an element's atoms differ by 0.05 e or more.", "A Bader charge is not an oxidation state: in a salt it's usually smaller, and in an alloy it also counts how the atoms share the space.", "Our own script averages the atoms' charges, and gives any maximum of the density on a bond between two like atoms of a non-metal or metalloid to those atoms.", "The values leave out spin–orbit coupling.", "The remaining notes are on the crystal's structure and ground state.", "A partly filled 5f shell has several states in r²SCAN, and a calculation can end in one that is up to 0.1 eV per atom above the lowest, with another gap and another ranking of the magnetic orders.", "The ground state's moments on neptunium are the spins alone, without the orbital moments that spin–orbit coupling brings. The real moments on neptunium, and their order, may be quite different, or they may vanish.", "The ground state's two gaps alone don't show whether spin–orbit coupling has inverted the bands.", "With spin–orbit coupling a gap in r²SCAN+rVV10 is usually too narrow, unless the bands are inverted, so it needn't be nearer the real one than the gap without.", "r²SCAN+rVV10 can choose the wrong magnetic order, or give one to a crystal that really has none."], "caution": "The crystal's structure or ground state is in some doubt; see the notes after the results.", "structure": {"cell": {"a": 9.088, "b": 4.454, "c": 9.946, "beta": 103.74}, "sites": [["Ag", "2e", 0.0813, 0.25, 0.0794], ["Sr", "2e", 0.1914, 0.25, 0.7444], ["Np", "2e", 0.6773, 0.25, 0.6673], ["Te", "2e", 0.0907, 0.25, 0.368], ["Te", "2e", 0.5684, 0.25, 0.3375], ["Te", "2e", 0.7497, 0.25, 0.9891]], "relaxed_in": "r²SCAN+rVV10", "starting_structure": "a calculated one from the Alexandria database"}, "values": {"mean_charges_e": {"Ag": 0.03, "Sr": 1.5, "Np": 1.65, "Te": -1.06}, "charges_of_unlike_sites_e": {"Te1": -1.12, "Te2": -1.23, "Te3": -0.82}, "mean_basin_volumes_Å3": {"Ag": 21.4, "Sr": 20.8, "Np": 23.3, "Te": 43.3}}, "ground_state": {"method": "r²SCAN+rVV10", "program": "our DFT code", "energy_above_hull_meV_per_atom": 7, "magnetic_order": "ferromagnetic", "kind_of_order_is_decided_in_this_method": false}, "notes_on_the_results": {"notes": ["The remaining notes are on the crystal's structure and ground state.", "The magnetic order is undecided, since the lowest states are too close to rank with confidence.", "The gap depends on the order: in r²SCAN+rVV10 and on the same k-points, another state, with opposed spins and no net moment, has a gap that is 0.19 eV wider.", "The magnetic order is in doubt, since the runs that ranked the orders may have filled the orbitals differently.", "In r²SCAN+rVV10, a gap as narrow as this crystal's is often half the real one, or less."]}, "run_times": {"this_property": ["Our DFT code, r²SCAN+rVV10 single point with Bader charges (12 atoms, 120 k-points, spin-polarised): 11 min on 16 vCPUs (Intel Xeon)."]}}